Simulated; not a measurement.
{"formula": "InGaThCl6", "space_group": "P-31c", "property": "electric field gradients and quadrupole couplings", "method": {"name": "r²SCAN+rVV10", "program": "dft", "known_error": "In our tests on 74 crystals, 83 quadrupole couplings of various elements lay typically 10% from the measured ones, and within 25% four times in five, though small ones can be far off."}, "notes": ["The gradients are for atoms at rest. Vzz is the tensor's principal value of largest size. A coupling is the size of eQVzz/h, for the isotope's tabulated quadrupole moment Q (Stone, IAEA, INDC(NDS)-0833, 2021).", "Spin–orbit coupling is left out, which can move the gradients at and beside In and Th. In our tests it moved some heavy elements' by next to nothing, and Bi's in Bi₂Se₃ by over half.", "We haven't compared a gradient at Th with measurement, so the known error doesn't cover it.", "The remaining notes are on the crystal's structure and ground state.", "The gap of a halide in r²SCAN+rVV10 is typically 25 to 35% too narrow, by our tests."], "structure": {"cell": {"a": 7.508, "c": 12.189}, "sites": [["In", "2b", 0, 0, 0], ["Ga", "2c", "1/3", "2/3", 0.25], ["Th", "2d", "2/3", "1/3", 0.25], ["Cl", "12i", 0.028, 0.3769, 0.627]], "relaxed_in": "r²SCAN+rVV10", "starting_structure": "a calculated one from the Alexandria database"}, "values": {"sites": {"In": {"Vzz_1e21_V_per_m2": 1.64, "asymmetry": 0.0, "isotope": "115In", "quadrupole_coupling_size_MHz": 30.7, "highest_NQR_line_MHz": 5.11}, "Ga": {"Vzz_1e21_V_per_m2": 0.75, "asymmetry": 0.0, "isotope": "69Ga", "quadrupole_coupling_size_MHz": 3.08, "highest_NQR_line_MHz": 1.54}, "Th": {"Vzz_1e21_V_per_m2": 8.97, "asymmetry": 0.0, "isotope": "229Th", "quadrupole_coupling_size_MHz": 675, "highest_NQR_line_MHz": 202}, "Cl": {"Vzz_1e21_V_per_m2": -3.46, "asymmetry": 0.37, "Vzz_axis": "at 80° to its shortest bond (to Th)", "isotope": "35Cl", "quadrupole_coupling_size_MHz": 6.83, "highest_NQR_line_MHz": 3.49}}}, "ground_state": {"method": "r²SCAN+rVV10", "program": "dft", "energy_above_hull_meV_per_atom": 115, "magnetic_order": "none"}, "notes_on_the_results": {"notes": ["By Löwdin's projections, Cl's p orbital along the axis of Vzz holds 1.86 electrons, and the two across it 1.76 each on average. These counts move charge from anions to cations, so they compare only between sites with like neighbours, and to about 0.03 electron. In our tests an imbalance of under 0.2 electron followed the gradient poorly."]}, "run_times": {"this_property": ["r²SCAN+rVV10 single point with electric field gradients (18 atoms, 75 k-points): 17 s on 16 vCPUs (Intel Xeon).", "r²SCAN+rVV10 single point (18 atoms, 75 k-points): 16 s on 16 vCPUs (Intel Xeon).", "Together these used 8.8 vCPU-minutes."]}}